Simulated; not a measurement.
{"material": "amorphous BaO on monolayer WS₂", "family": "amorphous insulators on monolayer channels", "design": {"channel": "WS2", "host": "Ba", "guest": null, "share": 0.4, "nitrogen": 0}, "what": "one periodic stack of amorphous BaO and monolayer WS₂, with two interfaces", "formula": "Ba49W12H8O53S24", "method": "A stack is periodic, with one perfect trigonal prismatic sheet of 12 formula units between the two faces of a film of the insulator. The film was melted and quenched alone by the learned potential PET-MAD, with every mass set to 25 u, and four hydrogens on each face, which extra anions balance (two H₂O in an oxide). Restraints kept it within 21 Å, the anions apart, and each hydrogen on an anion near its face. That potential, with D3's dispersion, laid the sheet on the film and set the stack's height. Then r²SCAN+rVV10 relaxed its atoms for up to about eight steps at Γ, and r²SCAN at one other k-point lined up the sheet and the film's middle by the potentials at their atoms. The insulator's edges are medians over 6 cells of the glass alone, which PET-MAD quenched and r²SCAN relaxed. They are from PBE0 with 1/ε∞ of exact exchange, in one snapshot of PET-MAD's zero-point and 300 K vibrations. The sheet is cut from the 2H crystal, as r²SCAN+rVV10 relaxes that. Its edges are the free sheet's in HSE06, each moved as spin–orbit coupling moves r²SCAN's. The code is our DFT code, but for the crystal, the spin–orbit shifts and the glass's ε∞, which are VASP's.", "check_against_measurements": {"summary": "This method failed its check, against 20 barriers for holes by photoemission on MoS₂ and WS₂ of one or more layers. A change of insulator was 1.31 eV off (root mean square), where 0.5 was allowed and predicting no change gives 1.28. The values were 1.0 eV off, and the worst, one each of TiO₂ and ZnO, 2.5 eV. Three changes of channel on silica were 0.95 eV off, against 0.57. Six conduction edges by internal photoemission were from 0.4 eV too low to 1.4 eV too high. These figures are from before hydrogen was tethered to the anions in the melt. The channel's gap, which the barrier for electrons subtracts, is unchecked, as are the density, the permittivity and the bonds.", "properties": {}}, "caveats": ["The barriers rest on the dipoles of the film's faces, which the potential and the assumed amount of hydrogen set, and the standard errors leave that out. The potential feels no long-range field, and nothing keeps a film unpolarised. So a stack's barriers are for the film's middle, between faces whose own can differ by 2 eV. An insulator that is grown on a sheet may meet it quite differently, and its screening of the sheet's gap isn't included.", "A stack has a gap if r²SCAN gives it over 0.3 eV at its one k-point. The others are averaged in, and the mean is unsound if they are the majority.", "By our own rule, a cell is partly crystallised if its cations' strongest Bragg peak is over half a perfect crystal's. Glassy ones have 0.15 to 0.4 of it, and some lie between.", "The hybrid's gaps of these glasses can miss those of real films by about 2 eV either way. Silica's is 9.9 eV against a measured 8.9 (Afanas'ev and Stesmans, 2000).", "The quick quench leaves defects in some films, such as molecules of water, or silicon with under four anions."], "this_stack": {"electron_barrier_ev": null, "hole_barrier_ev": null, "r2scan_gap_at_one_k_point_ev": 0.049}, "mean_of_all_stacks": {"electron_barrier_ev": null, "hole_barrier_ev": null, "percent_with_a_gap": 14.286}, "partly_crystallised": false, "strongest_bragg_peak_of_the_cations": 0.334, "closest_pair_across_without_hydrogen": {"atoms": "S–O", "angstrom": 3.19}, "hydrogens_on_no_anion": 0, "quench_ps": 15.0, "structure_from_learned_potential": {"lattice_angstrom": [[10.97, 0.0, 0.0], [-5.485, 9.5, 0.0], [0.0, 0.0, 28.87]], "sites_fractional": [["W", 0.1637, 0.6662, 0.0558], ["S", 0.8323, 0.3349, 0.001], ["S", 0.8302, 0.3332, 0.1091], ["W", 0.3309, 0.0001, 0.0556], ["S", 0.998, 0.6674, 0.0014], ["S", 0.9969, 0.666, 0.1097], ["W", 0.1643, 0.1668, 0.0562], ["S", 0.831, 0.8324, 0.0015], ["S", 0.8309, 0.8342, 0.1101], ["W", 0.3307, 0.5001, 0.0563], ["S", 0.998, 0.1664, 0.0014], ["S", 0.9975, 0.1671, 0.1092], ["W", 0.4972, 0.833, 0.0551], ["S", 0.1653, 0.5004, 0.0018], ["S", 0.1637, 0.4999, 0.1102], ["W", 0.4982, 0.3344, 0.0556], ["S", 0.1634, 0.9994, 0.0026], ["S", 0.1648, 0.0002, 0.1101], ["W", 0.6645, 0.6664, 0.0562], ["S", 0.3304, 0.3327, 0.0023], ["S", 0.3312, 0.3335, 0.11], ["W", 0.8309, 0.9994, 0.0551], ["S", 0.4983, 0.6666, 0.0023], ["S", 0.4973, 0.6675, 0.1102], ["W", 0.665, 0.1675, 0.0546], ["S", 0.3303, 0.8331, 0.0014], ["S", 0.3308, 0.8336, 0.1088], ["W", 0.8304, 0.5003, 0.0554], ["S", 0.4968, 0.1668, 0.001], ["S", 0.4988, 0.1669, 0.1084], ["W", 0.9969, 0.8328, 0.0561], ["S", 0.664, 0.5008, 0.0012], ["S", 0.6643, 0.4997, 0.1101], ["W", 0.9978, 0.334, 0.0555], ["S", 0.6642, 0.9996, 0.0006], ["S", 0.663, 0.0001, 0.1082], ["O", 0.8602, 0.6985, 0.7511], ["Ba", 0.5457, 0.9566, 0.6448], ["O", 0.1522, 0.3532, 0.88], ["O", 0.8712, 0.3539, 0.2266], ["Ba", 0.7861, 0.8367, 0.3219], ["Ba", 0.2089, 0.1927, 0.42], ["Ba", 0.2814, 0.7546, 0.717], ["Ba", 0.1878, 0.0846, 0.3051], ["O", 0.934, 0.0381, 0.2706], ["O", 0.4257, 0.2557, 0.8769], ["O", 0.6876, 0.2664, 0.8925], ["Ba", 0.2269, 0.0882, 0.6583], ["Ba", 0.5838, 0.3124, 0.4119], ["O", 0.1435, 0.486, 0.6894], ["Ba", 0.842, 0.8012, 0.6587], ["O", 0.6827, 0.9777, 0.8343], ["O", 0.987, 0.793, 0.3083], ["Ba", 0.7865, 0.0367, 0.4474], ["Ba", 0.1206, 0.5723, 0.8859], ["O", 0.8145, 0.7965, 0.4975], ["O", 0.9028, 0.2476, 0.7779], ["Ba", 0.0141, 0.8277, 0.2221], ["Ba", 0.5036, 0.1936, 0.2243], ["O", 0.1034, 0.0621, 0.8156], ["Ba", 0.9907, 0.009, 0.5482], ["O", 0.6298, 0.5561, 0.625], ["O", 0.7252, 0.1877, 0.3939], ["Ba", 0.9467, 0.2223, 0.3464], ["Ba", 0.0535, 0.592, 0.6171], ["O", 0.7298, 0.6487, 0.2487], ["Ba", 0.4659, 0.7529, 0.8132], ["O", 0.3438, 0.7401, 0.6116], ["O", 0.331, 0.3131, 0.2304], ["O", 0.6428, 0.3346, 0.7609], ["Ba", 0.1415, 0.4082, 0.5178], ["O", 0.3836, 0.9585, 0.8089], ["O", 0.4555, 0.1375, 0.596], ["Ba", 0.8812, 0.9639, 0.7716], ["Ba", 0.0964, 0.8142, 0.8116], ["Ba", 0.3635, 0.1764, 0.777], ["O", 0.3718, 0.7084, 0.8952], ["O", 0.4331, 0.4226, 0.3944], ["O", 0.0926, 0.6442, 0.2293], ["Ba", 0.1847, 0.7542, 0.326], ["O", 0.5262, 0.7932, 0.7204], ["O", 0.3174, 0.0226, 0.3739], ["Ba", 0.7148, 0.2152, 0.5488], ["O", 0.9096, 0.174, 0.5213], ["O", 0.0832, 0.3384, 0.4302], ["Ba", 0.9636, 0.2113, 0.6454], ["Ba", 0.8736, 0.1985, 0.8629], ["O", 0.1867, 0.8871, 0.8999], ["Ba", 0.6816, 0.4653, 0.8359], ["O", 0.4904, 0.5286, 0.8156], ["O", 0.954, 0.0012, 0.3881], ["O", 0.1625, 0.6961, 0.4211], ["Ba", 0.9381, 0.4665, 0.4395], ["Ba", 0.4682, 0.4626, 0.3056], ["Ba", 0.9108, 0.4621, 0.7369], ["O", 0.2154, 0.0618, 0.4969], ["Ba", 0.1538, 0.4308, 0.2563], ["Ba", 0.2753, 0.5442, 0.3809], ["Ba", 0.3977, 0.9047, 0.4387], ["Ba", 0.541, 0.0506, 0.3305], ["O", 0.2047, 0.3191, 0.325], ["O", 0.3647, 0.3452, 0.7086], ["Ba", 0.4065, 0.4995, 0.9003], ["Ba", 0.5968, 0.6333, 0.4414], ["Ba", 0.5717, 0.7755, 0.5512], ["Ba", 0.5846, 0.5755, 0.7344], ["O", 0.6494, 0.37, 0.4978], ["O", 0.0358, 0.4804, 0.331], ["O", 0.8203, 0.3437, 0.646], ["O", 0.911, 0.6421, 0.8745], ["Ba", 0.5863, 0.3192, 0.6614], ["O", 0.4274, 0.535, 0.5142], ["O", 0.5969, 0.0208, 0.2455], ["O", 0.5307, 0.9613, 0.5175], ["Ba", 0.9978, 0.8146, 0.4244], ["Ba", 0.3543, 0.5011, 0.6383], ["O", 0.0016, 0.0504, 0.6978], ["Ba", 0.8264, 0.5006, 0.3062], ["O", 0.9876, 0.5231, 0.5354], ["Ba", 0.4037, 0.2946, 0.538], ["Ba", 0.3828, 0.8014, 0.2205], ["O", 0.2845, 0.9612, 0.2477], ["O", 0.1926, 0.2719, 0.5954], ["Ba", 0.7858, 0.5884, 0.5456], ["O", 0.4001, 0.0343, 0.7034], ["O", 0.5477, 0.8151, 0.4021], ["O", 0.0511, 0.832, 0.6111], ["O", 0.7911, 0.5723, 0.3944], ["O", 0.5651, 0.2885, 0.3035], ["O", 0.7635, 0.9516, 0.6142], ["O", 0.1541, 0.6074, 0.7932], ["Ba", 0.1738, 0.3733, 0.7678], ["Ba", 0.8193, 0.0947, 0.2108], ["Ba", 0.288, 0.9127, 0.5534], ["Ba", 0.6209, 0.0863, 0.7625], ["Ba", 0.1606, 0.1232, 0.8962], ["O", 0.3566, 0.6495, 0.2873], ["Ba", 0.4621, 0.9783, 0.8924], ["H", 0.6698, 0.6175, 0.2218], ["H", 0.3158, 0.3082, 0.1975], ["H", 0.8566, 0.376, 0.1955], ["H", 0.0126, 0.5519, 0.2226], ["H", 0.503, 0.2509, 0.8915], ["H", 0.9342, 0.7035, 0.9007], ["H", 0.1492, 0.8498, 0.93], ["H", 0.7162, 0.3077, 0.9228]]}, "structure_after_r2scan": {"lattice_angstrom": [[10.97, 0.0, 0.0], [-5.485, 9.5, 0.0], [0.0, 0.0, 28.87]], "sites_fractional": [["W", 0.1693, 0.654, 0.0561], ["S", 0.8359, 0.3207, 0.0011], ["S", 0.8355, 0.32, 0.1093], ["W", 0.3358, 0.9855, 0.0563], ["S", 0.0014, 0.6536, 0.002], ["S", 0.0002, 0.6518, 0.1101], ["W", 0.1671, 0.154, 0.0561], ["S", 0.8348, 0.8197, 0.0018], ["S", 0.8344, 0.8207, 0.1108], ["W", 0.334, 0.4874, 0.0558], ["S", 0.0012, 0.1529, 0.001], ["S", 0.0025, 0.1543, 0.1098], ["W", 0.499, 0.8195, 0.0557], ["S", 0.169, 0.4882, 0.0012], ["S", 0.1681, 0.4866, 0.1104], ["W", 0.5035, 0.3214, 0.056], ["S", 0.168, 0.9865, 0.003], ["S", 0.169, 0.9877, 0.1105], ["W", 0.6689, 0.6524, 0.0564], ["S", 0.3352, 0.3198, 0.002], ["S", 0.3355, 0.3207, 0.11], ["W", 0.8357, 0.9871, 0.0559], ["S", 0.5029, 0.6545, 0.002], ["S", 0.5011, 0.6535, 0.1104], ["W", 0.6678, 0.1534, 0.0553], ["S", 0.3344, 0.8195, 0.0012], ["S", 0.334, 0.8193, 0.1106], ["W", 0.8323, 0.4864, 0.0556], ["S", 0.5007, 0.1532, 0.0015], ["S", 0.5025, 0.1534, 0.11], ["W", 0.0002, 0.8197, 0.0565], ["S", 0.6673, 0.4872, 0.0011], ["S", 0.6682, 0.486, 0.1109], ["W", 0.0035, 0.3203, 0.0553], ["S", 0.6677, 0.9859, 0.0013], ["S", 0.6665, 0.9861, 0.1096], ["O", 0.8474, 0.6967, 0.76], ["Ba", 0.5629, 0.9743, 0.6485], ["O", 0.153, 0.3473, 0.8906], ["O", 0.8348, 0.3546, 0.2273], ["Ba", 0.7867, 0.8554, 0.3084], ["Ba", 0.1755, 0.1761, 0.4193], ["Ba", 0.2852, 0.758, 0.713], ["Ba", 0.2047, 0.1016, 0.3019], ["O", 0.969, 0.0361, 0.2521], ["O", 0.4217, 0.2471, 0.8793], ["O", 0.6936, 0.2792, 0.8867], ["Ba", 0.2336, 0.1039, 0.6579], ["Ba", 0.5595, 0.3138, 0.4083], ["O", 0.1463, 0.4889, 0.6865], ["Ba", 0.8501, 0.8092, 0.6592], ["O", 0.6805, 0.9828, 0.8371], ["O", 0.9881, 0.7943, 0.3059], ["Ba", 0.7531, 0.033, 0.4476], ["Ba", 0.1237, 0.5699, 0.8846], ["O", 0.7942, 0.7912, 0.4942], ["O", 0.9054, 0.2453, 0.7753], ["Ba", 0.0253, 0.8306, 0.2215], ["Ba", 0.5271, 0.2126, 0.2318], ["O", 0.1038, 0.0608, 0.8169], ["Ba", 0.9896, 0.0033, 0.5447], ["O", 0.6337, 0.5673, 0.6297], ["O", 0.727, 0.2106, 0.3948], ["Ba", 0.936, 0.2305, 0.3461], ["Ba", 0.049, 0.5866, 0.6155], ["O", 0.7337, 0.6436, 0.2458], ["Ba", 0.4595, 0.7529, 0.8139], ["O", 0.3538, 0.7592, 0.6167], ["O", 0.3672, 0.3372, 0.2347], ["O", 0.6449, 0.3369, 0.7594], ["Ba", 0.1311, 0.3926, 0.5172], ["O", 0.3827, 0.9628, 0.8116], ["O", 0.4628, 0.1557, 0.5962], ["Ba", 0.8803, 0.9699, 0.7722], ["Ba", 0.0984, 0.8139, 0.8117], ["Ba", 0.3666, 0.1853, 0.778], ["O", 0.3758, 0.7075, 0.8976], ["O", 0.394, 0.414, 0.4096], ["O", 0.1316, 0.6541, 0.2137], ["Ba", 0.1901, 0.7671, 0.3266], ["O", 0.5367, 0.8118, 0.7227], ["O", 0.3083, 0.0329, 0.3767], ["Ba", 0.7174, 0.2272, 0.5491], ["O", 0.8981, 0.1629, 0.5193], ["O", 0.0578, 0.3372, 0.4288], ["Ba", 0.9673, 0.215, 0.6445], ["Ba", 0.8793, 0.2069, 0.8603], ["O", 0.1852, 0.8766, 0.9023], ["Ba", 0.6962, 0.4934, 0.8279], ["O", 0.4734, 0.5199, 0.8124], ["O", 0.9165, 0.9985, 0.3824], ["O", 0.1159, 0.6909, 0.4169], ["Ba", 0.9114, 0.4549, 0.4448], ["Ba", 0.4768, 0.4809, 0.3153], ["Ba", 0.914, 0.4588, 0.7357], ["O", 0.2191, 0.0649, 0.4958], ["Ba", 0.1659, 0.4429, 0.2575], ["Ba", 0.2509, 0.5445, 0.3834], ["Ba", 0.3371, 0.9052, 0.4456], ["Ba", 0.5371, 0.0352, 0.3391], ["O", 0.2023, 0.3215, 0.3282], ["O", 0.3656, 0.3485, 0.705], ["Ba", 0.4112, 0.4926, 0.8983], ["Ba", 0.5651, 0.6449, 0.4426], ["Ba", 0.5792, 0.7964, 0.5522], ["Ba", 0.5795, 0.5871, 0.7301], ["O", 0.6566, 0.3853, 0.4948], ["O", 0.0398, 0.4905, 0.3238], ["O", 0.8243, 0.3463, 0.6474], ["O", 0.914, 0.6357, 0.878], ["Ba", 0.5897, 0.3261, 0.6639], ["O", 0.4255, 0.5457, 0.5262], ["O", 0.6465, 0.0118, 0.2624], ["O", 0.5267, 0.9715, 0.5164], ["Ba", 0.9422, 0.7938, 0.4138], ["Ba", 0.3601, 0.5071, 0.6299], ["O", 0.0099, 0.0578, 0.6989], ["Ba", 0.8193, 0.5057, 0.3073], ["O", 0.9727, 0.4982, 0.5369], ["Ba", 0.4053, 0.2975, 0.5334], ["Ba", 0.4139, 0.8174, 0.2255], ["O", 0.314, 0.9685, 0.2522], ["O", 0.1863, 0.2651, 0.5923], ["Ba", 0.7779, 0.5966, 0.5471], ["O", 0.4016, 0.0397, 0.7042], ["O", 0.4961, 0.8282, 0.4037], ["O", 0.0387, 0.8224, 0.6068], ["O", 0.7216, 0.5835, 0.38], ["O", 0.5502, 0.2875, 0.3102], ["O", 0.7712, 0.9562, 0.6142], ["O", 0.1601, 0.6089, 0.7938], ["Ba", 0.1812, 0.3753, 0.7608], ["Ba", 0.8375, 0.118, 0.2102], ["Ba", 0.2973, 0.9231, 0.5614], ["Ba", 0.62, 0.0886, 0.7645], ["Ba", 0.1589, 0.114, 0.8968], ["O", 0.3672, 0.6548, 0.2897], ["Ba", 0.4678, 0.9901, 0.8915], ["H", 0.6624, 0.6032, 0.2221], ["H", 0.345, 0.3329, 0.2022], ["H", 0.8417, 0.4038, 0.1988], ["H", 0.0424, 0.5684, 0.2102], ["H", 0.5158, 0.2618, 0.8862], ["H", 0.96, 0.712, 0.8999], ["H", 0.1599, 0.8386, 0.9331], ["H", 0.7314, 0.3425, 0.9127]]}, "definitions": "The barrier for holes is the channel's valence edge less the insulator's, and that for electrons is the insulator's conduction edge less the channel's. By our own rule, the glass's valence edge passes over one filled level for every 20 anions, which in oxides usually puts it 0.2 to 0.7 eV under the highest, and with nitrogen can put it further. Its conduction edge passes over up to as many empty levels that are spread over fewer than ten atoms.", "notes_on_the_results": {"why_null": "Most of this design's stacks have no gap, so charge can cross their interfaces and pin the line-up. The mean barriers are left null, as are those of each stack with no gap."}, "run_times": ["r²SCAN and HSE06 on the channel in our DFT code, 2 runs (3 to 12 atoms): 22 to 28 s each on 16 vCPUs (AMD EPYC, Intel Xeon).", "melt, quench and vibrations of the glass with PET-MAD, 6 runs (88 atoms): 935 to 1,506 s each on 4 vCPUs (AMD EPYC).", "r²SCAN relaxation of the glass in our DFT code, 6 runs (88 atoms): 201 to 2,735 s each on 16 vCPUs (AMD EPYC, Intel Xeon).", "levels of the glass in our DFT code, once with HSE06 and twice with dielectric-dependent PBE0, 6 runs (88 atoms): 299 to 526 s each on 16 vCPUs (AMD EPYC, Intel Xeon).", "melt and quench of the film with PET-MAD, 16 runs (110 atoms): 584 to 1,701 s each on 4 vCPUs (AMD EPYC, Intel Xeon).", "relaxation of the sheet on the film with PET-MAD and D3, 16 runs (146 atoms): 166 to 616 s each on 4 vCPUs (AMD EPYC).", "r²SCAN+rVV10 relaxation of the stack in our DFT code, 14 runs (146 atoms): 94 to 377 s each on 16 vCPUs (AMD EPYC, Intel Xeon).", "r²SCAN+rVV10 relaxation of the stack in our DFT code, with no result as it stopped with an error, 4 runs: 171 to 316 s each on 16 vCPUs (Intel Xeon)."]}